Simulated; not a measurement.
{"formula": "Zr2PtBe2", "space_group": "P4/mbm", "property": "orbital make-up of the electronic states", "method": {"name": "r²SCAN, with Löwdin's projections of the states", "program": "our DFT code", "known_error": "In our tests on 61 crystals, our DFT code and VASP agreed within 0.05 eV on a centre and 1 point on a share nine times in ten, but another choice of orbitals often changes a share by 10 to 60% of itself, and typically moves a centre by 0.1 eV, or by 0.3 for an early metal's d and 0.7 for a metal's p."}, "notes": ["Our DFT code projects the states on free atoms' orbitals, made orthogonal by Löwdin's method, and our own script averages over energy, so counts and shares are approximate.", "A shell's centre is the mean energy of the middle 80% of its filled states, over all its element's atoms, and its marks are the means around their 10% and 90% points. Its count includes its share of the bonds, so a formally empty shell has one too.", "Energies are from the Fermi level, and states are counted down to −12 eV, or −17 for Zr 4d. A shell may have gaps between its marks, so its centre is a mean and needn't be a level. Weight in a distant band can pull a mark far out, and the centre too.", "Densities of states are of both spins, and are converged to about 5%, except beside narrow peaks and in dips. Those at the Fermi level are averaged over about 0.1 eV, so beside a steep edge they take in its tail.", "The rest of the states lies in shells that aren't named, such as most elements' outer s, or in no orbital, as between the atoms. Most metals' empty p shells aren't projected on, so their neighbours' counts and shares take in part of that weight.", "These states are calculated without spin–orbit coupling, which would split Pt 5d."], "values": {"filled_shells": {"Zr 4d": {"electrons_per_atom": 2.9, "centre_eV": -1.9, "lower_mark_eV": -4.8, "upper_mark_eV": -0.3}, "Pt 5d": {"electrons_per_atom": 8.8, "centre_eV": -3.78, "lower_mark_eV": -4.8, "upper_mark_eV": -2.3}}, "states_at_the_fermi_level_per_eV_per_atom": 0.61, "mean_states_per_eV_per_atom_in_ranges_from_the_fermi_level": {"−1.5 to 0 eV": 0.8, "−0.3 to 0 eV": 0.71, "0 to 0.3 eV": 0.44, "0 to 1.5 eV": 0.47}, "shares_at_the_fermi_level_percent": {"Zr 4d": 60, "Pt 5d": 7, "the rest": 33}, "states_at_the_fermi_level_per_eV_per_atom_of_its_element": {"Zr 4d": 0.91, "Pt 5d": 0.23}}, "structure": {"cell": {"a": 6.41, "c": 3.68}, "sites": [["Zr", "4g", 0.1737, 0.6737, 0], ["Pt", "2b", 0, 0, 0.5], ["Be", "4h", 0.3769, 0.8769, 0.5]], "relaxed_in": "r²SCAN", "starting_structure": "a calculated one from the Open Quantum Materials Database"}, "ground_state": {"method": "r²SCAN", "program": "our DFT code", "energy_above_hull_meV_per_atom": 0, "magnetic_order": "none"}, "notes_on_the_results": {"notes": ["Within 1.5 eV of the Fermi level the density of states, per eV and atom and averaged over about 0.1 eV, is highest (1.03) at −0.50 eV. It stays above half of that from −1.43 to +0.08 eV. Within 1.5 eV of the Fermi level it is lowest (0.29) at +0.35 eV."]}, "run_times": {"this_property": ["Our DFT code, r²SCAN single point with density of states (10 atoms, 360 k-points, 1,800-point k-mesh for the density of states): 20 s on 16 vCPUs (Intel Xeon)."]}}